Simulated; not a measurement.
{"formula": "Y2CoGe", "space_group": "Amm2", "property": "optical response and colour of a metal", "method": {"name": "r²SCAN", "program": "dft", "known_error": "In our tests on 21 metals, its reflectance near 633 nm missed the measured one by 4 percentage points in the median, but by 19 to 28 in copper, TiN and AuAl₂, and in an earlier test by 38 in VN."}, "notes": ["The spectrum is that of independent particles, without local fields or spin–orbit coupling. The free electrons' damping isn't calculated, but taken as 0.1 eV. The transitions between bands are smeared by 0.1 eV, and their lifetimes, which would smooth peaks and dips, are left out.", "A reflectance is a flat surface's at normal incidence, and the colour is that of its mirror reflection in daylight. They and ε are means over polarisations. The film is free-standing and has that mean ε, and the sunlight is AM1.5G. The sphere is far smaller than the wavelength, and a value for a range is a mean over photon energy.", "These are the figures of the magnetic order that is given, and can change much with that order. The plasma energy and colour can be far off if the moments are false.", "The lowest plasmon is taken as the first energy at which ε₁ rises through zero with an ε₂ under 2, or under 5 if that zero is sharp. The strongest peak of energy loss can lie far higher. Over 8 eV ε₁ often grazes zero, so the plasmon can be many eV wide, and another zero could have counted. Its energy hasn't been tested against measurement.", "The remaining notes are on the crystal's structure and ground state.", "r²SCAN puts the magnetic metals Cr, Fe and Co too low in energy beside many of their compounds, so one that has been made can seem unstable, most of all where that element is among its competing phases.", "r²SCAN can give a metal moments that are too large, or that the real one lacks, and can choose the wrong order."], "structure": {"cell": {"a": 4.081, "b": 3.995, "c": 10.845}, "sites": [["Y", "2a", 0, 0, 0], ["Y", "2b", 0.5, 0, 0.2786], ["Co", "2a", 0, 0, 0.7125], ["Ge", "2b", 0.5, 0, 0.5683]], "relaxed_in": "r²SCAN", "starting_structure": "a calculated one from the Open Quantum Materials Database"}, "values": {"unscreened_plasma_energy_of_free_electrons_eV": 2.37, "least_unscreened_plasma_energy_over_polarisations_eV": 1.61, "polarisation_of_plasmon_and_onset": "along b", "lowest_plasmon_eV": 14.35, "interband_onset_eV": null, "reflectance_percent": {"450 nm": 47, "550 nm": 50, "633 nm": 49, "650 nm": 50}, "permittivity_at_633_nm": {"ε1": 2.2, "ε2": 17}, "interband_ε2": {"0.5 eV": 27, "0.75 eV": 25, "1 eV": 29, "1.25 eV": 22, "1.5 eV": 22, "2 eV": 17, "3 eV": 9.3, "5 eV": 7.9}, "colour_CIELAB": {"L*": 76, "a*": -2, "b*": 3, "C*": 4}, "sunlight_absorbed_by_an_opaque_piece_percent": 49, "daylight_through_a_10_nm_film_percent": 28, "width_of_hyperbolic_range_eV": 0.0, "absorption_of_a_small_sphere_in_water_um2_per_um3": {"400 to 700 nm": 19, "700 to 1350 nm": 5.4}, "mean_interband_ε2_from_800_to_2500_nm": 25}, "ground_state": {"method": "r²SCAN", "program": "dft", "energy_above_hull_meV_per_atom": 116, "magnetic_order": "ferromagnetic"}, "notes_on_the_results": {"notes": ["The free electrons' plasma energy is 2.37 eV (2.6 along a, 2.8 along b and 1.6 along c). The plasmon is given for light polarised along b, where the crystal conducts best. That polarisation's ε₁ first rises through zero at 0.71 eV, but with an ε₂ of 28 that is too damped to count as a plasmon. The lowest zero that is sharp, or has little loss, is the plasmon at 14.35 eV.", "Up to 8 eV, the mean ε₂ of the transitions between bands has local peaks of 29 at 1.0 eV and 8.3 at 5.2 eV. For light polarised along b, the ε₂ of the transitions between bands is already over 1 at 0.3 eV, the lowest energy that is looked at, so no onset is given. A clear window, in which it stays under 1 just above the plasmon, is looked for only where the plasmon lies under 5 eV.", "At 633 nm, depending on the polarisation, it reflects 53% along a, 47% along b and 46% along c, a contrast of 7 points.", "The absorption of a small sphere of it in water has no strong, clear peak between 0.5 and 5 eV, but rises to 47 μm² per μm³ by 5 eV. The sphere's plasmon needs ε₁ near −3.5 and a small ε₂.", "From 2.04 eV to 3.08 eV, ε₁ is negative for one polarisation and positive for another, and that is the widest of several such stretches. But to count as hyperbolic it has to be larger in size than ε₂ in both, and no such range is 0.05 eV wide. Within that stretch it comes nearest at 2.19 eV, where ε is −3.7 + 18i along a, 0.73 + 14i along b and 3.5 + 17i along c."]}, "run_times": {"this_property": ["r²SCAN single point with independent-particle optics (4 atoms, 2,376 k-points, 1,188-point k-mesh for the optics, 69 bands, k·p interpolation between the k-points, spin-polarised): 53 s on 16 vCPUs (AMD EPYC)."]}}